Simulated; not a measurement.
{"material": "amorphous Ge₄₂Te₅₈", "family": "selector and phase-change alloys", "design": {"base": "Te", "second": "Ge", "second_percent": 42, "third": null, "third_percent": 0, "fourth": null, "fourth_percent": 0}, "nominal_atomic_percent": {"Ge": 42.0, "Te": 58.0}, "method": "One cell of this glass, which learned potentials quenched from the melt and DFT then relaxed. One cell's values scatter about the glass's. The melts were cooled under a load, which was chosen to bring six trial glasses near their measured densities. So fast a quench leaves more disorder than a real glass has, and the composition may really crystallise or unmix. VASP then calculated the cells in r²SCAN+rVV10 at one k-point, without spin. A cell counts as relaxed if no force is over 0.15 eV/Å. A learned potential proposes how the ions follow a strain or a field, and directions in which it slides are pinned. That can leave one cell's modulus a fifth too high. The moduli are Voigt's averages, an upper bound. Neighbours are counted within 0.4 Å of the sum of their covalent radii but not across four-membered rings, and their means are over the atoms. The mean bond length averages each kind of bond's median. The formation energy is from the elements' crystals and molecules, whose runs had their own cutoff and k-meshes, with no correction. The electrons' responses are plain r²SCAN's. The spectrum is of independent electrons on a finer mesh, with the empty bands raised by HSE06's shift. Tauc's line is fitted where α is 100,000 to 400,000 per cm. The index is at 1550 nm, from that spectrum alone. The index leaves out the defects' absorption, below the Tauc gap or under 0.25 eV in r²SCAN. A nearly gapless cell's index can be a fifth from the others'.", "check_against_measurements": {"summary": "Against measurements on chalcogenide films and glasses, this method's mean error, and its root-mean-square error in a change, were: density 3% low and 4% (32 cases, and 1 with no value); Young's modulus 14% low and 20% (32 cases); index 7% high and 11% (18 cases); dielectric constant κ 4% high and 24% (8 cases, and 2 with no value); Tauc gap 22% low and 29% (27 cases). Over amorphous materials of all sorts, they were 1% high and 2% for 50 bond lengths, and 1% high and 13% for 53 coordination numbers. Between like materials the Tauc gap did no better than predicting no change. There were too few cases to judge dielectric constant κ. No formation energy or thermal conductivity was compared.", "properties": {"density": {"bar": "met", "least_change_taken_as_resolved": "10%"}, "Young's modulus": {"bar": "missed, with an error in a change of 20%, against a bar of 13% and 44% for predicting no change", "least_change_taken_as_resolved": "22%"}, "refractive index": {"bar": "missed, with an error in a change of 11%, against a bar of 3.5% and 22% for predicting no change", "least_change_taken_as_resolved": "13%"}, "mean bond length": {"bar": "missed, with an error in a change of 2.7% among films, against a bar of 2% and 22% for predicting no change", "least_change_taken_as_resolved": "4%"}, "mean coordination number": {"bar": "missed, with an error in a change of 13% (15% among films), against a bar of 10% and 69% for predicting no change", "least_change_taken_as_resolved": "17%"}}, "failed": {"Tauc gap, between like materials": "an error in a change of 29%, against a bar of 9% and 24% for predicting no change"}}, "atoms_in_the_cell": {"Ge": 42, "Te": 58}, "density_g_per_cm3": 5.554, "youngs_modulus_gpa": 28.342, "mean_coordination": 2.76, "mean_bond_length_angstrom": 2.692, "formation_energy_ev_per_atom": 0.063, "bulk_modulus_gpa": 20.717, "shear_modulus_gpa": 11.141, "failures": [], "structure_from_the_learned_potential": {"cubic_cell_side_angstrom": 14.576, "positions_angstrom": {"Ge": [[6.423, 0.943, 5.383], [9.735, 7.666, 11.399], [13.393, 12.296, 2.148], [12.181, 9.895, 8.683], [1.464, 11.4, 8.468], [10.227, 4.152, 4.224], [4.673, 6.568, 7.531], [3.47, 3.042, 2.805], [8.428, 11.902, 3.544], [8.45, 11.599, 10.585], [10.482, 1.897, 11.955], [1.635, 10.187, 3.171], [11.861, 2.887, 7.804], [1.005, 9.46, 13.953], [12.103, 13.044, 12.785], [9.306, 3.97, 0.459], [10.706, 0.565, 1.286], [4.627, 5.09, 4.369], [13.881, 3.93, 6.763], [0.523, 7.615, 7.738], [7.576, 11.548, 5.793], [4.816, 9.838, 11.593], [6.143, 3.321, 8.604], [1.255, 11.478, 12.595], [11.364, 13.562, 5.32], [8.017, 5.707, 2.147], [2.934, 2.106, 9.938], [12.071, 12.487, 8.888], [2.941, 1.362, 13.634], [13.438, 4.432, 10.602], [6.251, 1.024, 1.433], [5.476, 9.251, 3.87], [2.678, 13.474, 1.56], [11.053, 10.311, 1.009], [7.257, 13.585, 8.804], [6.542, 5.85, 11.069], [13.333, 9.133, 0.624], [13.873, 4.862, 3.131], [11.587, 6.69, 7.912], [4.47, 9.041, 7.663], [0.275, 5.913, 14.076], [8.061, 8.603, 13.015]], "Te": [[8.346, 1.453, 8.147], [1.519, 5.431, 1.754], [8.585, 14.456, 3.398], [8.527, 1.501, 14.251], [10.785, 10.656, 3.611], [7.7, 3.389, 3.557], [14.206, 11.529, 10.51], [12.432, 6.82, 14.424], [1.577, 1.488, 1.296], [10.108, 12.546, 0.016], [0.413, 13.158, 14.394], [3.589, 3.863, 13.298], [5.601, 13.123, 6.589], [14.331, 10.071, 6.736], [13.166, 7.587, 9.835], [7.575, 3.458, 11.607], [10.357, 1.501, 6.123], [4.883, 14.263, 14.057], [2.667, 6.036, 5.955], [10.309, 8.798, 7.166], [1.483, 0.596, 11.624], [4.407, 0.56, 3.568], [6.342, 11.084, 2.197], [2.736, 0.526, 7.79], [11.515, 3.344, 1.873], [5.624, 1.306, 10.409], [10.39, 13.753, 10.714], [9.853, 6.74, 3.746], [0.385, 2.88, 4.659], [0.928, 12.637, 3.778], [2.391, 8.959, 9.363], [13.437, 13.839, 7.142], [5.319, 7.013, 2.548], [3.317, 9.987, 5.227], [6.04, 10.449, 9.252], [12.711, 1.841, 10.029], [10.12, 4.665, 12.565], [9.401, 12.199, 7.523], [12.798, 0.123, 3.126], [6.592, 5.383, 6.201], [9.295, 8.354, 0.703], [7.158, 8.983, 5.822], [5.382, 3.601, 0.874], [10.634, 10.144, 11.17], [0.29, 3.696, 12.744], [6.051, 6.944, 13.373], [10.086, 4.683, 8.521], [3.45, 12.184, 11.442], [13.025, 6.186, 5.781], [0.906, 4.338, 8.786], [14.023, 8.744, 3.108], [12.434, 1.056, 13.622], [7.968, 7.26, 9.421], [6.965, 11.006, 12.956], [4.384, 2.489, 6.703], [1.672, 7.439, 12.517], [4.264, 5.313, 9.857], [3.004, 10.019, 0.95]]}}, "structure_relaxed_by_dft": {"cubic_cell_side_angstrom": 14.619, "positions_angstrom": {"Ge": [[6.482, 0.975, 5.288], [9.745, 7.77, 11.493], [13.316, 12.24, 2.258], [12.341, 9.961, 8.49], [1.449, 11.255, 8.704], [10.401, 4.177, 4.395], [4.718, 6.592, 7.393], [3.116, 2.953, 2.613], [8.655, 12.039, 3.744], [8.204, 11.788, 11.009], [10.204, 1.882, 12.647], [1.697, 10.192, 3.264], [11.941, 2.724, 7.691], [1.308, 9.438, 14.044], [12.187, 13.285, 12.781], [9.949, 4.683, 0.385], [10.809, 0.58, 1.392], [4.608, 5.133, 4.199], [13.902, 3.92, 6.689], [0.47, 7.504, 7.678], [7.811, 11.7, 6.018], [4.786, 9.801, 11.527], [5.986, 3.259, 8.444], [1.37, 11.474, 12.673], [11.51, 13.156, 5.985], [8.152, 5.93, 2.098], [2.563, 2.259, 9.929], [12.269, 12.369, 9.664], [2.748, 1.194, 13.52], [13.351, 4.361, 10.494], [5.972, 0.804, 1.461], [5.583, 9.434, 3.985], [2.575, 13.56, 1.666], [11.119, 10.342, 0.991], [7.396, 14.193, 8.807], [6.514, 5.726, 11.037], [13.571, 9.256, 0.538], [14.024, 4.802, 3.209], [11.619, 6.609, 7.884], [4.574, 9.09, 7.664], [0.351, 5.903, 13.972], [8.009, 8.526, 13.139]], "Te": [[8.193, 1.769, 7.449], [1.548, 5.332, 1.638], [8.707, 14.59, 3.47], [8.65, 2.253, 0.151], [10.971, 10.727, 3.641], [7.898, 3.511, 3.387], [14.291, 10.803, 10.784], [12.627, 6.98, 14.204], [1.325, 1.385, 1.128], [10.255, 12.696, 0.065], [14.588, 12.963, 14.314], [3.502, 3.707, 13.231], [5.762, 13.243, 6.545], [14.374, 10.091, 6.725], [13.188, 7.668, 9.782], [7.296, 3.173, 11.329], [10.877, 1.185, 5.801], [4.743, 14.198, 14.002], [2.721, 6.36, 5.711], [10.36, 8.78, 7.222], [1.243, 0.476, 11.49], [4.115, 0.385, 3.461], [6.512, 11.324, 2.398], [2.749, 0.526, 7.908], [11.85, 3.444, 2.053], [5.301, 1.358, 10.318], [9.494, 14.456, 11.083], [9.959, 6.742, 3.863], [0.53, 2.793, 4.66], [0.877, 12.632, 3.837], [2.453, 8.755, 9.27], [13.669, 13.473, 7.509], [5.421, 7.179, 2.582], [3.417, 10.27, 5.384], [6.011, 10.739, 9.261], [12.838, 1.732, 9.918], [10.391, 4.521, 12.243], [9.563, 12.366, 7.872], [12.909, 0.113, 3.043], [6.57, 5.285, 6.078], [9.208, 8.46, 0.824], [7.325, 9.089, 5.878], [5.208, 3.4, 0.846], [10.455, 10.376, 11.46], [0.213, 3.679, 12.659], [6.189, 6.654, 13.46], [10.112, 4.539, 8.346], [3.448, 12.136, 11.254], [13.037, 6.209, 5.687], [0.896, 4.548, 8.663], [14.176, 8.688, 3.05], [12.47, 1.178, 13.796], [7.984, 7.252, 9.497], [6.792, 10.909, 13.169], [4.176, 2.478, 6.539], [2.04, 7.37, 12.665], [4.218, 5.37, 9.754], [3.195, 10.141, 1.104]]}}, "run_times": ["melt and quench on a learned NEP in LAMMPS, and an anneal on PET-MAD-S 1.6, 6 runs (100 atoms): 656 to 902 s each on 4 vCPUs (Intel Xeon).", "r²SCAN+rVV10 relaxation in VASP, 6 runs (100 atoms): 395 to 958 s each on 16 vCPUs (AMD EPYC, Intel Xeon).", "r²SCAN response to a field in VASP (100 atoms): 2,610 s on 16 vCPUs (AMD EPYC).", "r²SCAN+rVV10 force constants in VASP (100 atoms): 658 s on 16 vCPUs (Intel Xeon).", "r²SCAN+rVV10 elastic constants in VASP, 6 runs (100 atoms): 773 to 1,177 s each on 16 vCPUs (AMD EPYC, Intel Xeon).", "HSE06 levels in VASP, 4 runs (100 atoms): 123 to 243 s each on 16 vCPUs (AMD EPYC, Intel Xeon).", "r²SCAN optical spectrum in VASP, 4 runs (100 atoms): 327 to 457 s each on 16 vCPUs (AMD EPYC, Intel Xeon).", "r²SCAN response to a field in VASP, with no result, 3 runs: 69 to 143 s each on 16 vCPUs (AMD EPYC, Intel Xeon)."]}